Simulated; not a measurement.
{"material": "amorphous HfAl₂O₅", "defect": "Cd in place of Hf", "method": "These results are calculated by density functional theory, in the hybrid HSE06 unless a key names another functional. The film is modelled by 6 periodic cells, with no surface, which were chosen from 8 for a low energy and a wide gap. First the learned potential PET-MAD-S 1.6 quenched them from the melt at about 70 K/ps, with springs to keep hot anions from pairing. r²SCAN then aged each by keeping whichever of over 100 local disturbances lowered it, and r²SCAN+rVV10 relaxed it to zero stress. Plain r²SCAN then relaxed its atoms once more. Each site is a random Hf atom of a cell. The film only relaxes about the defect, and isn't melted or annealed with it, so an impurity that was there during growth may be bonded otherwise. Our plane-wave PAW DFT code relaxed each charge at fixed volume and spin, first in r²SCAN (500 eV) from distorted starts and from the neighbouring charges' structures, and then in HSE06 (450 eV) from the best of those, at the k-point (¼, ¼, ¼), with Γ too for the band edges. Spin–orbit coupling and zero-point motion are left out. Charged cells have Kumagai and Oba's correction, and vertical levels that of Gake et al., both in our own code, with the film's dielectric constants from perturbation theory in r²SCAN, at Γ in one to three of its cells.", "known_error": "In our tests, mostly on vacancies, H and main-group guests in oxides and nitrides, a site's thermodynamic level in HSE06 moved by 0.05 eV in VASP at the same structures (root mean square), by 0.2 in a cell four times as large, and by 0.2 with 60% more starts, which moved a mean of six sites by 0.1. Most hardly moved, and a few by 1 eV or more. Those starts moved HSE06's vertical levels by 0.4 eV, and formation energies in both HSE06 and r²SCAN by 0.2, apart from two sites in Si₃N₄. Where we compared them, HSE06's gaps of such cells lay from about 1.5 eV under measured ones (SiO₂ and AlN) to about 1 over (Nb₂O₅), so whether a level near an edge is in a real film's gap isn't settled.", "check_against_measurements": "In HSE06, eleven vertical levels in amorphous oxides were 0.9 eV from measured absorption, photoemission and detrapping energies (root mean square), which misses our bar of 0.6, though an absorption also has the attraction that these leave out. The error in a change was 1.2 eV, against 2.1 for predicting none. HSE06's thermodynamic levels in two silicate glasses failed against redox potentials in melts: under 80% of pairs were in order, and changes were worse than predicting none. A melt compensates each charge and these cells don't, and the errors follow the defect's charge, by about 1 eV for each unit.", "definitions": "A level is the Fermi level at which two relaxed charges are equal in energy, whatever barrier lies between them. A vertical level keeps the atoms of its first charge, and has no attraction between electron and hole. Each method's edges are its own highest filled and lowest empty levels of the same cell with nothing added. They can be tail states, and they and the film's own traps can lie on the miscoordinated atoms that a fast quench leaves. U is the level at which a charge gains an electron less that at which it loses one. It is given only at sites where every carrier is on or beside the defect, and the spin on the Cd changes in both steps with no bond between anions made or broken, so its mean needn't be the difference of the mean levels. A carrier counts as spread if under about half of it lies in a sphere of 15 atoms' volume. So small a cell can't hold a shallow, hydrogen-like state. A state with no unpaired electron is spin-restricted. Each method has its own state of each charge, which is the lowest that it found, except that one with a spread carrier has to be 0.7 eV lower to count, and one with a carrier trapped elsewhere 0.5 eV. Charges that weren't tried can be lower, as the film itself can trap further carriers. A bond is any contact within 0.45 Å of the covalent radii's sum that no third atom bridges at over 80°. Formation energies have the Fermi level at the method's own valence edge, and exchange atoms with hcp Cd and hcp Hf. They leave out what the glass itself gained, where undoing the defect shows a gain. If the Cd held all the change, its formal valence would be the charge plus 4. An atom's spin or share is that in its Voronoi cell.", "charges_tried": ["0", "−1", "−2"], "site": "6 of 6", "place_angstrom": [7.77, 5.65, 8.47], "bonds_of_the_Hf_that_was_there_in_r2scan": "O at 2.06, O at 2.08, O at 2.08, O at 2.19, O at 2.23, O at 2.34, O at 2.43 Å", "the_host_cells_atoms_by_number_of_bonds_in_r2scan": {"Al": {"4": 12, "5": 16}, "Hf": {"5": 1, "6": 6, "7": 6, "8": 1}, "O": {"2": 1, "3": 59, "4": 10}}, "structure_before_relaxing_made_from_the_r2scan_host": {"lattice_angstrom": [[10.791, 0.1, -0.042], [0.098, 10.955, 0.252], [-0.041, 0.252, 10.757]], "positions_angstrom": {"Al1": [6.26, 1.24, 0.0], "Al2": [2.2, 8.17, 2.0], "Al3": [8.25, 2.68, 8.55], "Al4": [1.73, 4.39, 8.65], "Al5": [5.03, 7.85, 1.93], "Al6": [6.22, 3.87, 6.17], "Al7": [8.32, 8.06, 10.44], "Al8": [5.21, 2.36, 2.54], "Al9": [2.79, 6.66, 9.93], "Al10": [5.79, 10.55, 2.61], "Al11": [7.37, 8.32, 4.0], "Al12": [9.44, 3.88, 0.47], "Al13": [7.8, 1.38, 5.52], "Al14": [8.97, 5.98, 2.09], "Al15": [10.79, 7.15, 8.44], "Al16": [3.87, 10.4, 11.01], "Al17": [1.21, 5.73, 1.28], "Al18": [8.58, 11.52, 2.58], "Al19": [5.78, 8.23, 9.68], "Al20": [8.44, 5.61, 4.8], "Al21": [10.71, 4.69, 6.47], "Al22": [3.26, 4.06, 3.18], "Al23": [4.01, 8.1, 4.74], "Al24": [6.09, 8.08, 6.47], "Al25": [4.8, 5.66, 8.22], "Al26": [1.66, 9.48, 9.8], "Al27": [0.92, 7.46, 5.62], "Al28": [5.47, 5.59, 3.84], "Hf29": [10.23, 8.89, 2.64], "Hf30": [9.37, 9.44, 5.95], "Hf31": [7.17, 10.64, 8.34], "Hf32": [10.33, 0.57, 7.71], "Hf33": [10.05, 2.88, 3.55], "Hf34": [2.32, 0.38, 2.7], "Hf35": [3.43, 1.25, 8.37], "Hf36": [2.83, 5.14, 5.9], "Hf37": [5.97, 4.76, 0.58], "Hf38": [10.67, 1.09, 0.13], "Hf39": [4.91, 0.54, 5.57], "Hf40": [1.71, 1.91, 5.59], "Hf41": [2.41, 3.09, 0.57], "O42": [0.86, 5.72, 5.5], "O43": [2.72, 6.77, 0.94], "O44": [7.21, 1.45, 9.35], "O45": [5.57, 7.2, 4.8], "O46": [9.09, 5.53, 6.43], "O47": [10.81, 8.14, 6.98], "O48": [5.6, 0.9, 3.52], "O49": [2.68, 7.49, 5.71], "O50": [5.9, 4.79, 9.34], "O51": [7.29, 10.73, 6.12], "O52": [8.58, 4.13, 9.64], "O53": [1.34, 9.62, 2.91], "O54": [8.56, 1.6, 7.09], "O55": [5.67, 6.25, 2.12], "O56": [6.11, 2.66, 1.03], "O57": [10.48, 11.08, 5.95], "O58": [9.45, 4.78, 3.56], "O59": [13.15, 9.38, 0.61], "O60": [-0.23, 8.3, 4.61], "O61": [5.24, 0.49, 7.6], "O62": [3.12, 10.33, 9.27], "O63": [6.23, 6.52, 7.42], "O64": [3.43, 2.3, 2.33], "O65": [1.74, 5.21, 10.32], "O66": [4.63, 0.95, 10.21], "O67": [6.18, 8.89, 2.85], "O68": [10.48, 3.11, 5.49], "O69": [4.88, 9.38, 5.66], "O70": [2.99, 0.43, 4.6], "O71": [7.94, 4.74, 1.31], "O72": [0.72, 7.22, 2.28], "O73": [6.04, 8.93, 8.05], "O74": [3.65, 8.19, 3.02], "O75": [0.9, 1.64, 3.52], "O76": [6.84, 4.92, 4.86], "O77": [8.54, 1.55, 3.9], "O78": [2.66, 2.94, 9.29], "O79": [6.27, 2.23, 5.59], "O80": [9.27, 2.2, 1.54], "O81": [0.21, 5.32, 8.19], "O82": [8.55, 9.76, 3.69], "O83": [9.18, 7.19, 9.13], "O84": [7.08, 11.22, 1.61], "O85": [5.12, 3.91, 3.25], "O86": [10.29, 5.37, 1.04], "O87": [3.62, 1.88, 6.47], "O88": [7.38, 3.86, 7.48], "O89": [9.89, 10.69, 1.68], "O90": [5.02, 8.71, 0.38], "O91": [1.57, 3.71, 6.96], "O92": [3.66, 5.63, 4.08], "O93": [1.4, 7.78, 9.37], "O94": [8.26, 6.88, 3.54], "O95": [2.59, 3.49, 4.71], "O96": [9.1, 9.95, 7.92], "O97": [0.3, 10.55, 9.79], "O98": [7.71, 8.2, 5.74], "O99": [4.42, 7.06, 9.39], "O100": [9.05, 7.74, 1.29], "O101": [0.27, 3.23, 10.95], "O102": [1.8, 1.01, 0.75], "O103": [1.81, 4.34, 2.19], "O104": [6.94, 6.92, 10.24], "O105": [2.96, 5.63, 8.12], "O106": [7.37, 9.47, 10.03], "O107": [9.83, 1.94, 9.12], "O108": [1.49, 0.99, 7.46], "O109": [4.17, 10.64, 2.01], "O110": [4.07, 4.28, 0.65], "O111": [4.7, 4.6, 6.67], "Cd112": [7.77, 5.65, 8.47]}}, "gap_in_hse06_ev": 5.51, "gap_in_r2scan_ev": 4.44, "levels": [{"charges": "0/−1", "above_valence_edge_in_hse06_ev": 2.68, "below_conduction_edge_in_hse06_ev": 2.83, "above_valence_edge_in_r2scan_ev": 1.61, "notes_on_hse06": ["Here a carrier lies mainly on the film's atoms beyond the defect's first neighbours at charge 0, in a trap that the film has anyway or that the defect made."]}, {"charges": "−1/−2", "above_valence_edge_in_hse06_ev": 1.34, "below_conduction_edge_in_hse06_ev": 4.17, "above_valence_edge_in_r2scan_ev": 0.63, "notes_on_hse06": ["Here the spin changes on the atoms beside the Cd, and hardly on the Cd itself."]}, {"charges": "0/−2", "above_valence_edge_in_hse06_ev": 2.01, "below_conduction_edge_in_hse06_ev": 3.5, "above_valence_edge_in_r2scan_ev": 1.12, "notes_on_hse06": ["Here a carrier lies mainly on the film's atoms beyond the defect's first neighbours at charge 0, in a trap that the film has anyway or that the defect made."]}], "vertical_levels": [{"from_charge": "−1", "to_charge": "−2", "above_valence_edge_in_hse06_ev": 3.0, "below_conduction_edge_in_hse06_ev": 2.51}], "states_in_hse06": [{"charge": "0", "unpaired_electrons": 0, "carriers": "some trapped elsewhere in the film", "lowest_of_the_charges_tried_at_fermi_levels": "below 2.01 eV", "formation_energy_in_r2scan_ev": 8.81, "bonds_of_the_added_Cd": "O at 2.22, O at 2.23, O at 2.24, O at 2.25 Å", "new_bonds_between_anions": ["O50–O110 at 1.47 Å"], "trapped_pairs": [{"what": "two holes, in a new bond", "mainly_on": [{"atom": "O50", "from_the_added_atom_angstrom": 3.5, "bonds": "O at 1.47, Al at 1.89, Hf at 2.14 Å"}, {"atom": "O110", "from_the_added_atom_angstrom": 4.6, "bonds": "O at 1.47, Hf at 2.15, Hf at 2.59 Å"}]}], "other_minima": [{"uncorrected_energy_over_this_in_hse06_ev": 0.72, "unpaired_electrons": 0, "carriers": "on or beside the defect"}, {"uncorrected_energy_over_this_in_hse06_ev": 1.36, "unpaired_electrons": 2}, {"uncorrected_energy_over_this_in_hse06_ev": 1.61, "unpaired_electrons": 0, "carriers": "on or beside the defect"}], "unpaired_electrons_tried_in_either_method": [0, 2], "starts": {"HSE06": 6, "r²SCAN": 27}, "largest_force_ev_per_angstrom": 0.021, "relaxed_positions_of_atoms_that_moved_over_0.15_angstrom": {"Al3": [8.1, 2.75, 8.68], "Al14": [9.14, 6.02, 2.18], "Hf37": [6.4, 4.79, 0.48], "O45": [5.69, 7.2, 4.64], "O46": [9.16, 5.37, 6.3], "O50": [5.16, 4.49, 9.55], "O52": [8.16, 4.04, 10.03], "O63": [6.08, 6.53, 7.35], "O71": [8.04, 4.76, 1.58], "O83": [9.32, 7.32, 9.27], "O88": [7.15, 3.86, 7.69], "O103": [2.05, 4.42, 2.05], "O110": [4.34, 4.54, -0.06], "Cd112": [8.05, 5.83, 8.18]}}, {"charge": "−1", "unpaired_electrons": 1, "carriers": "on or beside the defect", "formation_energy_in_r2scan_ev": 10.42, "correction_included_in_hse06_ev": 0.28, "bonds_of_the_added_Cd": "O at 2.18, O at 2.23, O at 2.25, O at 2.40, O at 2.51 Å", "atoms_with_most_spin": [{"atom": "O63", "spin": 0.74, "from_the_added_atom_angstrom": 2.5, "bonds": "Al at 1.84, Al at 1.84, Cd at 2.51 Å"}, {"atom": "O73", "spin": 0.14, "from_the_added_atom_angstrom": 3.8, "bonds": "Al at 1.78, Al at 1.82, Hf at 2.15 Å"}, {"atom": "O111", "spin": 0.12, "from_the_added_atom_angstrom": 3.8, "bonds": "Al at 1.77, Al at 1.90, Hf at 2.11 Å"}], "other_minima": [{"uncorrected_energy_over_this_in_hse06_ev": -0.36, "unpaired_electrons": 1, "carriers": "some trapped elsewhere in the film"}, {"uncorrected_energy_over_this_in_hse06_ev": -0.18, "unpaired_electrons": 1, "carriers": "some trapped elsewhere in the film"}], "unpaired_electrons_tried_in_either_method": [1], "starts": {"HSE06": 4, "r²SCAN": 10}, "largest_force_ev_per_angstrom": 0.021, "relaxed_positions_of_atoms_that_moved_over_0.15_angstrom": {"Al22": [3.33, 4.16, 3.02], "O46": [9.22, 5.51, 6.27], "O50": [5.47, 4.62, 9.49], "O52": [8.46, 3.96, 9.79], "O63": [5.97, 6.62, 7.36], "O83": [9.28, 7.33, 9.24], "O85": [5.15, 3.84, 3.41], "O104": [6.83, 6.93, 10.38], "O110": [4.0, 4.34, 1.13], "Cd112": [8.07, 5.67, 8.37]}}, {"charge": "−2", "unpaired_electrons": 0, "lowest_of_the_charges_tried_at_fermi_levels": "above 2.01 eV", "formation_energy_in_r2scan_ev": 11.05, "correction_included_in_hse06_ev": 0.82, "bonds_of_the_added_Cd": "O at 2.20, O at 2.27, O at 2.28, O at 2.29, O at 2.41 Å", "unpaired_electrons_tried_in_either_method": [0], "starts": {"HSE06": 2, "r²SCAN": 8}, "largest_force_ev_per_angstrom": 0.009, "relaxed_positions_of_atoms_that_moved_over_0.15_angstrom": {"Al22": [3.32, 4.15, 3.01], "O46": [9.21, 5.46, 6.28], "O50": [5.44, 4.63, 9.49], "O52": [8.49, 4.01, 9.73], "O63": [6.03, 6.57, 7.41], "O83": [9.28, 7.32, 9.25], "O85": [5.14, 3.84, 3.39], "O104": [6.82, 6.95, 10.42], "O110": [3.98, 4.34, 1.13], "Cd112": [7.94, 5.72, 8.31]}}]}